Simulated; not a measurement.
{"formula": "Ag8SiS6", "space_group": "Pna2_1", "property": "relaxed structure and ground state", "method": {"name": "PBE+D3", "program": "dft", "in_general": "The crystal is relaxed with density functional theory in a plane-wave PAW code, using PBE+D3, with spin. That is PBE, a GGA functional, with the D3(BJ) correction for dispersion forces. DFT starts from a learned potential's guess (PET-MAD or PET-OMat) where that lies near the starting structure, and from the starting structure too where the guess goes far. A few collinear magnetic orders are tried wherever a moment survives, and the relaxation keeps the starting symmetry unless such an order lowers it. All this is at 0 K, for perfectly ordered crystals, without zero-point energy, spin–orbit coupling or a Hubbard U."}, "structure": {"cell": {"a": 14.919, "b": 7.327, "c": 10.467}, "sites": [["Ag", "4a", 0.0117, 0.0133, 0], ["Ag", "4a", 0.0604, 0.2311, 0.2275], ["Ag", "4a", 0.0682, 0.5838, 0.9021], ["Ag", "4a", 0.0895, 0.603, 0.5873], ["Ag", "4a", 0.1348, 0.2671, 0.7591], ["Ag", "4a", 0.2204, 1.0062, 0.9679], ["Ag", "4a", 0.2313, 0.8809, 0.5683], ["Ag", "4a", 0.242, 0.639, 0.7868], ["Si", "4a", 0.1233, 0.729, 0.2385], ["S", "4a", 0.0056, 0.7237, 0.1222], ["S", "4a", 0.1151, 0.844, 0.7541], ["S", "4a", 0.1227, 0.4971, 0.3623], ["S", "4a", 0.1158, 0.2778, -0.0044], ["S", "4a", 0.1285, 0.9649, 0.3605], ["S", "4a", 0.2362, 0.7297, 0.1139]], "relaxed_in": "PBE+D3", "starting_structure": "a measured one from the Crystallography Open Database", "before_relaxation": {"space_group": "Pna2_1", "cell": {"a": 15.024, "b": 7.428, "c": 10.533}, "sites": [["Ag", "4a", 0.0158, 0.0078, 0], ["Ag", "4a", 0.0637, 0.2269, 0.2363], ["Ag", "4a", 0.0714, 0.5629, 0.9174], ["Ag", "4a", 0.0784, 0.5937, 0.5898], ["Ag", "4a", 0.1269, 0.2193, 0.7771], ["Ag", "4a", 0.2237, 0.9933, 0.9751], ["Ag", "4a", 0.2279, 0.8862, 0.5801], ["Ag", "4a", 0.2399, 0.6138, 0.7905], ["Si", "4a", 0.1235, 0.7294, 0.2498], ["S", "4a", 0.01, 0.7291, 0.1302], ["S", "4a", 0.114, 0.811, 0.7609], ["S", "4a", 0.1222, 0.4943, 0.3654], ["S", "4a", 0.1227, 0.2663, 0.0009], ["S", "4a", 0.1277, 0.9569, 0.3667], ["S", "4a", 0.2358, 0.7335, 0.1281]]}}, "values": {"volume_Å3_per_atom": 19.07, "density_g_per_cm3": 6.29, "formation_energy_eV_per_atom": -0.206, "band_gap_eV": 0.7, "least_direct_gap_eV": 0.7, "magnetic_order": "none"}, "measured": ["Measured at an unlisted temperature: a = 15.024 Å, b = 7.428 Å and c = 10.533 Å (Zeitschrift für Naturforschung B 32, 373, 1977; COD 7209375). The relaxed volume is 2.7% smaller. In the measured cell, the relaxed fractional coordinates put the farthest atom 0.39 Å from its measured place. One Ag atom's 2 nearest Ag in the measured crystal lie at a mean of 3.07 Å, and in the relaxed one the same atoms lie at a mean of 2.92 Å. Either the calculation or the measurement may be at fault, since published coordinates are often much less sure than the cell."], "notes_on_the_results": {"notes": ["Relaxed Ag₈SiS₆: space group Pna2_1, 60 atoms in the primitive cell, 19.07 Å³ per atom, 6.29 g/cm³", "Neighbours: Ag1 has 4 S (2 at 2.48, 1 at 2.56 and 1 at 3.25 Å) and 2 Ag at 2.96 and 3.13 Å [AgS₄, with angles of 88 to 134°; 1 more S at 3.43 Å]. Ag2 has 4 S at 2.58 to 2.69 Å and 4 Ag at 2.94 to 3.09 Å [AgS₄ tetrahedron, angles 98 to 118°]. Ag3 has 4 S at 2.55 to 2.94 Å and 3 Ag (1 at 2.89, 1 at 2.94 and 1 at 2.98 Å) [AgS₄, with angles of 82 to 144°; 1 more S at 3.51 Å]. Ag4 has 4 S (3 at 2.51 to 2.81 and 1 at 3.33 Å) and 8 Ag at 2.94 to 3.34 Å [1 more S at 3.61 Å]. Ag5 and Ag6 have 4 S (3 at 2.47 to 2.59 and 1 at 2.98 to 3.11 Å) and 4 Ag at 2.94 to 3.18 Å. Ag7 has 4 S at 2.52 to 2.73 Å and 3 Ag (1 at 2.90, 1 at 2.94 and 1 at 3.03 Å) [AgS₄, with angles of 92 to 142°]. Ag8 has 2 S at 2.44 Å (169° apart) and 5 Ag at 2.89 to 3.17 Å. Si has 4 S (1 at 2.13, 2 at 2.14 and 1 at 2.15 Å) [SiS₄ tetrahedron, angles 106 to 112°]. S1 and S5 have 1 Si at 2.14 to 2.15 Å and 4 Ag at 2.44 to 2.81 Å. S2 has 8 Ag at 2.44 to 3.25 Å. S3 has 1 Si at 2.14 Å and 4 Ag (3 at 2.53 to 2.59 and 1 at 2.94 Å). S4 has 7 Ag (6 at 2.48 to 2.59 and 1 at 3.33 Å). S6 has 1 Si at 2.13 Å and 3 Ag (1 at 2.47, 1 at 2.55 and 1 at 2.64 Å). The shortest Ag–Si distance is 3.62 Å.", "DFT ends in this structure both from the starting structure and from a learned potential's guess.", "Formation energy: −0.206 eV per atom, from fcc Ag (space group Fm-3m), Si (space group Fd-3m) and orthorhombic S₈ (space group Fddd).", "Magnetism: no moments survive from a start with parallel spins.", "Band gap (PBE+D3): 0.70 eV, direct, at Γ."]}, "run_times": {"this_calculation": ["The learned potential PET-MAD, first guess at the structure, which DFT may not use (60 atoms): 17 s on 4 vCPUs (Intel Xeon).", "PBE+D3 single point, 5 runs (60 atoms): from 35 s (12 k-points, spin-polarised) to 56 s (32 k-points) on 16 vCPUs, summing to 3.7 min.", "PBE+D3 relaxation, 2 runs (60 atoms): 51 s (12 k-points, 6 steps) and 2.1 min (16 k-points, 8 steps) on 16 vCPUs (AMD EPYC).", "PBE+D3 single point with band energies, 2 runs (60 atoms, 24 k-points): 53 s (bands at 14 k-points) and 2.2 min (bands at 58 k-points) on 16 vCPUs (AMD EPYC).", "s-dftd3, D3 dispersion energies at several volumes (60 atoms): 1 s on 4 vCPUs (Intel Xeon).", "Together these used 2.6 vCPU-hours."]}}